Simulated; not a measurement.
{"material": "amorphous SiO₂/largely crystalline HfO₂ with an oxide layer of 75% Ca and 25% Nb", "family": "dipole layers between amorphous silica and largely crystalline hafnia", "design": {"dopant": "Nb", "codopant": "Ca", "share": 75}, "added_cations_1e14_per_cm2": {"Ca": 5.44, "Nb": 1.81}, "method": "Learned potentials made this structure. NEP89 quenched the two films, and PET-MAD relaxed them, and then, with every mass set to 25 u, melted the middle of the stack at 5000 K, held it at 3200 K for 4.5 ps, cooled it to 1400 K in 9 ps and then to 100 K, and relaxed it. r²SCAN at 500 eV (PAW, Γ point, dipole correction) then relaxed it for up to 12 steps, towards 0.12 eV/Å. Atoms tagged 0 stayed where the potentials put them, and those tagged 2 moved as one body. The undoped stacks' and crystalline oxides' values were calculated beforehand in the DFT code, with the same PAW files. A threshold shift is the vacuum step of a blank, which is the same stack with a layer of HfO₂, less this stack's.", "check_against_measurements": "This method missed its check: for six elements, differences between mean shifts were 0.32 V off, where 0.25 was allowed and predicting no change gives 0.44. That supports a large change's direction, and not its size. The other quantities are unchecked. No measured shift was compared for Ca. No measured shift was compared for Nb.", "limits": "There is no silicon channel, gate metal or fixed charge, and the layer was put at the interface by hand. The potentials have no explicit long-range electrostatics. PET-MAD's energies favour large dipoles more than r²SCAN's do, so it probably exaggerates differences between layers. The slab's free faces can set its gap. The melt's height is fixed by an assumed volume for each oxide, which the added thickness mostly repeats.", "note": "This is one small glass. Its step scatters from glass to glass by 0.6 to 1.2 V, depending on the layer, so only the mean of many is a prediction. A state's shares are as the DFT code divides it among the atoms, and another division would give other shares.", "zero_of_the_shifts": "The blank only adds HfO₂ to HfO₂, which should shift nothing, yet its vacuum step lies 0.26 ± 0.05 V from that of the stack with no layer, for an unknown cause. So the zero of these shifts is unsure by about that much, and those from the blank were mostly more negative than the measured ones.", "threshold_shift_of_all_cells_V": {"mean": -0.777, "standard_error": 0.077, "cells": 128, "mean_from_the_stack_with_no_layer": -0.513}, "r2SCAN": {"vacuum_step_hafnia_less_silica_eV": 1.058, "slab_gap_eV": 2.547, "highest_filled_state_shares": {"Si": 0.0, "O": 0.96, "Hf": 0.04, "Nb": 0.0, "Ca": 0.0}, "lowest_empty_state_shares": {"Si": 0.01, "O": 0.33, "Hf": 0.04, "Nb": 0.61, "Ca": 0.01}, "threshold_shift_V": -2.537, "largest_force_left_eV_per_angstrom": 0.086, "dopants": {"Ca": {"effective_coordination_number": 5.16, "oxygen_bond_angstrom": 2.355, "share_of_its_oxygens_on_Si": 0.66, "share_of_its_oxygens_on_Hf": 0.44}, "Nb": {"effective_coordination_number": 4.95, "oxygen_bond_angstrom": 1.934, "share_of_its_oxygens_on_Si": 0.55, "share_of_its_oxygens_on_Hf": 0.45}}, "Si_O_Si_bridges": 41, "oxygens_on_one_Si": 14, "O_O_bonds": 0}, "structure_from_the_learned_potentials": {"cell_angstrom": [10.5, 10.5, 29.0], "elements": "Si O Si O O O O O O Si O O Si O O O Si O O O Si O O O Si O O O O O Si O Si Si Si Si Si Si O O O O O Si Si O O O Si O O Si O Si Si O O Si O Si O O O O Si O O O O O Si O O Hf O O O O O O O O Hf Hf O Hf O O Hf O O O O O O O O O Hf Hf Hf Hf Hf Hf Hf O Hf O O O O O Hf Hf Hf Hf O O O Hf O O O Hf O O O Hf O O O O O Hf Hf O O O O Hf O Hf O O Nb O O O Ca O O Ca O O O O O O Ca Ca Ca Ca Nb", "tags": "0010100110000100011111110000010100001110001101101101011001100100011011102112212211121121212121122212121112211112112122112222112222121221121212211111111111111111111", "positions_angstrom": [[4.132, 8.754, 6.013], [2.688, 8.373, 5.311], [9.646, 0.343, 12.611], [7.721, 10.191, 6.374], [8.348, 1.082, 11.997], [3.812, 10.216, 6.621], [1.936, 1.716, 6.131], [6.822, 2.858, 10.709], [4.54, 0.024, 10.351], [5.612, 3.394, 6.725], [0.353, 2.418, 8.221], [10.269, 0.332, 6.727], [8.254, 7.881, 8.548], [9.433, 2.851, 10.388], [8.756, 3.938, 7.983], [3.432, 5.638, 8.431], [9.342, 2.672, 8.815], [2.042, 1.31, 10.632], [1.23, 8.835, 14.514], [5.192, 4.968, 10.483], [4.62, 3.272, 14.041], [4.147, 2.678, 10.259], [8.621, 3.548, 12.717], [1.375, 4.347, 11.944], [0.407, 1.832, 6.683], [3.043, 1.366, 8.401], [9.001, 9.326, 8.531], [4.945, 4.82, 6.302], [0.233, 7.231, 5.633], [9.684, 5.71, 11.041], [9.237, 6.753, 6.071], [1.448, 5.975, 9.974], [8.638, 3.799, 6.357], [2.546, 6.866, 9.056], [3.883, 5.871, 6.876], [1.753, 7.31, 6.158], [0.752, 5.756, 11.495], [8.767, 3.7, 14.318], [3.281, 7.827, 10.034], [9.83, 2.774, 5.856], [2.514, 5.866, 5.981], [5.71, 3.415, 8.329], [0.448, 1.391, 12.872], [1.413, 0.464, 11.847], [7.04, 8.724, 6.155], [5.344, 4.232, 12.977], [0.123, 9.977, 11.554], [8.46, 1.379, 8.337], [5.528, 3.483, 9.93], [8.603, 7.558, 12.662], [4.424, 7.41, 6.901], [8.392, 6.598, 11.382], [5.634, 8.903, 5.351], [5.633, 5.485, 11.974], [8.225, 2.638, 11.477], [9.16, 6.843, 7.694], [8.917, 5.226, 5.643], [3.584, 1.148, 9.925], [7.939, 7.414, 10.048], [3.354, 1.25, 6.832], [6.888, 8.104, 7.677], [0.796, 6.909, 12.649], [7.098, 3.296, 6.06], [4.581, 2.198, 6.321], [8.854, 0.055, 7.487], [9.208, 9.882, 13.804], [3.716, 2.155, 13.201], [1.863, 7.658, 7.778], [7.254, 5.559, 11.844], [10.184, 4.354, 14.734], [3.654, 0.566, 13.708], [8.114, 7.74, 5.408], [9.154, 1.533, 23.634], [9.038, 7.756, 17.452], [9.044, 5.703, 17.316], [6.345, 1.531, 23.685], [9.155, 5.036, 23.632], [7.127, 7.12, 18.151], [1.415, 3.282, 21.873], [3.91, 8.532, 23.636], [3.576, 4.084, 14.982], [8.704, 9.488, 18.708], [2.057, 6.696, 19.088], [10.449, 10.28, 23.261], [10.47, 1.304, 19.224], [1.611, 2.277, 18.332], [3.905, 1.538, 23.631], [0.315, 3.879, 18.699], [7.782, 1.533, 22.162], [2.736, 1.796, 20.008], [3.946, 6.781, 21.676], [9.473, 7.384, 15.336], [9.161, 8.534, 23.635], [5.189, 6.862, 12.603], [3.697, 8.994, 16.676], [3.902, 5.036, 23.636], [6.344, 5.031, 23.686], [3.94, 3.289, 21.676], [4.405, 3.166, 19.667], [5.199, 6.782, 23.261], [7.013, 0.307, 18.732], [2.534, 5.034, 22.16], [9.235, 3.005, 19.635], [7.15, 5.152, 18.415], [3.875, 5.112, 16.818], [6.665, 3.283, 21.872], [10.452, 6.782, 23.257], [6.958, 0.992, 16.838], [8.181, 3.266, 17.782], [7.908, 1.553, 20.05], [3.874, 6.714, 18.166], [9.191, 3.281, 21.678], [0.165, 4.635, 16.797], [2.024, 9.765, 16.166], [7.782, 5.033, 22.161], [5.396, 8.003, 17.184], [9.194, 10.281, 21.677], [1.096, 5.033, 23.683], [2.485, 5.095, 20.065], [0.316, 9.721, 18.995], [1.095, 1.532, 23.689], [6.351, 8.534, 23.687], [6.668, 10.282, 21.869], [5.194, 3.283, 23.259], [5.393, 1.524, 19.207], [5.714, 9.344, 18.727], [6.67, 6.784, 21.875], [5.202, 10.281, 23.26], [1.418, 10.283, 21.873], [3.945, 10.279, 21.678], [0.06, 7.468, 18.764], [9.195, 6.784, 21.675], [5.693, 2.364, 14.849], [2.537, 8.534, 22.162], [2.531, 1.533, 22.162], [5.812, 4.06, 17.006], [8.212, 4.769, 20.005], [1.421, 6.784, 21.867], [5.548, 4.745, 19.475], [10.445, 3.281, 23.262], [1.953, 0.278, 17.947], [7.787, 8.533, 22.163], [1.102, 8.531, 23.684], [1.799, 5.724, 17.055], [7.027, 2.828, 16.263], [8.492, 2.219, 14.979], [1.055, 2.835, 16.439], [6.868, 8.57, 15.898], [6.97, 10.479, 14.733], [2.71, 0.747, 15.013], [4.98, 10.212, 13.68], [1.559, 3.098, 14.153], [2.1, 8.657, 19.841], [5.154, 6.374, 15.935], [0.174, 9.275, 17.032], [7.557, 4.511, 15.029], [2.659, 10.285, 12.594], [3.344, 3.427, 17.955], [6.841, 6.726, 14.48], [3.784, 10.278, 19.378], [2.025, 3.687, 9.889], [4.334, 8.743, 11.662], [10.221, 8.054, 13.829]]}, "structure_after_r2SCAN": {"cell_angstrom": [10.5, 10.5, 29.0], "elements": "Si O Si O O O O O O Si O O Si O O O Si O O O Si O O O Si O O O O O Si O Si Si Si Si Si Si O O O O O Si Si O O O Si O O Si O Si Si O O Si O Si O O O O Si O O O O O Si O O Hf O O O O O O O O Hf Hf O Hf O O Hf O O O O O O O O O Hf Hf Hf Hf Hf Hf Hf O Hf O O O O O Hf Hf Hf Hf O O O Hf O O O Hf O O O Hf O O O O O Hf Hf O O O O Hf O Hf O O Nb O O O Ca O O Ca O O O O O O Ca Ca Ca Ca Nb", "tags": "0010100110000100011111110000010100001110001101101101011001100100011011102112212211121121212121122212121112211112112122112222112222121221121212211111111111111111111", "positions_angstrom": [[4.132, 8.754, 6.013], [2.688, 8.373, 5.311], [9.644, 0.342, 12.589], [7.721, 10.191, 6.374], [8.358, 1.087, 11.956], [3.812, 10.216, 6.621], [1.936, 1.716, 6.131], [6.832, 2.858, 10.691], [4.554, 0.008, 10.295], [5.612, 3.394, 6.725], [0.353, 2.418, 8.221], [10.269, 0.332, 6.727], [8.254, 7.881, 8.548], [9.438, 2.862, 10.379], [8.756, 3.938, 7.983], [3.432, 5.638, 8.431], [9.342, 2.672, 8.815], [2.048, 1.306, 10.618], [1.2, 8.896, 14.443], [5.166, 4.958, 10.479], [4.637, 3.269, 14.039], [4.159, 2.66, 10.257], [8.633, 3.563, 12.699], [1.359, 4.343, 11.919], [0.407, 1.832, 6.683], [3.043, 1.366, 8.401], [9.001, 9.326, 8.531], [4.945, 4.82, 6.302], [0.233, 7.231, 5.633], [9.684, 5.721, 10.994], [9.237, 6.753, 6.071], [1.455, 5.979, 9.965], [8.638, 3.799, 6.357], [2.546, 6.866, 9.056], [3.883, 5.871, 6.876], [1.753, 7.31, 6.158], [0.74, 5.756, 11.484], [8.803, 3.7, 14.305], [3.298, 7.831, 10.015], [9.83, 2.774, 5.856], [2.514, 5.866, 5.981], [5.71, 3.415, 8.329], [0.452, 1.383, 12.854], [1.417, 0.456, 11.836], [7.04, 8.724, 6.155], [5.346, 4.25, 12.974], [0.124, 9.977, 11.528], [8.46, 1.379, 8.337], [5.529, 3.48, 9.935], [8.59, 7.565, 12.625], [4.424, 7.41, 6.901], [8.388, 6.592, 11.364], [5.634, 8.903, 5.351], [5.639, 5.486, 11.963], [8.232, 2.648, 11.472], [9.16, 6.843, 7.694], [8.917, 5.226, 5.643], [3.589, 1.137, 9.923], [7.923, 7.41, 10.032], [3.354, 1.25, 6.832], [6.888, 8.104, 7.677], [0.788, 6.904, 12.63], [7.098, 3.296, 6.06], [4.581, 2.198, 6.321], [8.854, 0.055, 7.487], [9.188, 9.876, 13.766], [3.736, 2.165, 13.166], [1.863, 7.658, 7.778], [7.255, 5.535, 11.781], [10.22, 4.35, 14.714], [3.679, 0.578, 13.676], [8.114, 7.74, 5.408], [9.159, 1.507, 23.619], [9.049, 7.755, 17.447], [9.072, 5.71, 17.294], [6.35, 1.505, 23.67], [9.16, 5.009, 23.617], [7.126, 7.111, 18.118], [1.42, 3.256, 21.858], [3.915, 8.506, 23.62], [3.589, 4.062, 14.988], [8.704, 9.495, 18.656], [2.066, 6.682, 19.11], [10.454, 10.254, 23.246], [10.49, 1.28, 19.215], [1.622, 2.247, 18.315], [3.91, 1.512, 23.615], [0.33, 3.853, 18.685], [7.787, 1.507, 22.147], [2.744, 1.781, 19.98], [3.951, 6.755, 21.661], [9.458, 7.38, 15.296], [9.166, 8.508, 23.62], [5.224, 6.881, 12.567], [3.677, 8.933, 16.554], [3.907, 5.01, 23.621], [6.349, 5.005, 23.671], [3.945, 3.263, 21.661], [4.4, 3.161, 19.664], [5.204, 6.756, 23.246], [7.01, 0.308, 18.712], [2.539, 5.007, 22.145], [9.247, 2.983, 19.639], [7.166, 5.141, 18.388], [3.89, 5.096, 16.849], [6.67, 3.256, 21.857], [10.457, 6.756, 23.242], [6.973, 0.996, 16.819], [8.216, 3.265, 17.752], [7.922, 1.541, 20.019], [3.868, 6.726, 18.154], [9.196, 3.255, 21.663], [0.178, 4.611, 16.807], [2.024, 9.765, 16.134], [7.787, 5.007, 22.146], [5.388, 7.984, 17.167], [9.199, 10.255, 21.662], [1.1, 5.007, 23.668], [2.516, 5.053, 20.029], [0.327, 9.707, 18.974], [1.1, 1.505, 23.674], [6.356, 8.508, 23.672], [6.673, 10.255, 21.854], [5.2, 3.257, 23.244], [5.412, 1.533, 19.198], [5.696, 9.357, 18.662], [6.675, 6.758, 21.86], [5.207, 10.255, 23.245], [1.423, 10.257, 21.858], [3.95, 10.253, 21.663], [0.056, 7.478, 18.762], [9.2, 6.758, 21.66], [5.721, 2.346, 14.809], [2.542, 8.508, 22.146], [2.536, 1.507, 22.147], [5.837, 4.034, 16.954], [8.198, 4.744, 19.981], [1.426, 6.758, 21.852], [5.512, 4.748, 19.365], [10.45, 3.255, 23.246], [1.971, 0.252, 17.913], [7.792, 8.507, 22.148], [1.107, 8.505, 23.669], [1.805, 5.698, 17.054], [7.069, 2.829, 16.24], [8.541, 2.215, 14.945], [1.048, 2.803, 16.42], [6.841, 8.563, 15.86], [6.961, 10.479, 14.736], [2.739, 0.753, 14.982], [5.002, 10.218, 13.61], [1.588, 3.053, 14.207], [2.11, 8.652, 19.817], [5.171, 6.339, 15.931], [0.187, 9.241, 16.994], [7.593, 4.513, 15.008], [2.678, 10.297, 12.562], [3.359, 3.388, 17.928], [6.843, 6.715, 14.495], [3.792, 10.277, 19.39], [2.052, 3.691, 9.936], [4.365, 8.754, 11.66], [10.211, 8.055, 13.808]]}, "run_times": ["melt and quench of 2 cells with the learned potential PET-MAD, 64 runs (163 atoms): 3,437 to 7,328 s each on 4 vCPUs (AMD EPYC).", "r²SCAN relaxation, 128 runs (163 atoms): 124 to 927 s each on 16 vCPUs (AMD EPYC, Intel Xeon).", "HSE06 single point, 4 runs (163 atoms): 582 to 1,084 s each on 16 vCPUs (AMD EPYC, Intel Xeon)."]}